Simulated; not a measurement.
{"guest": "Al", "face": "ScSi(010)", "about": "Al in place of Si, from the face inwards. That bears on whether it gathers at the face of a growing film of ScSi, or is buried in it. The face was cut from the crystal with a = 3.98, b = 9.87, c = 3.66 Å, with Sc outermost.", "method": "Plane-wave PAW DFT in VASP 6.6.1, with its usual datasets at 450 eV. rev-vdW-DF2 made the structures, from the proposals of the learned potential PET-MAD. RPBE, BEEF-vdW and r²SCAN+rVV10 are single points on those, with all lengths scaled to each one's own lattice. The face is an ideal one, in a small cell with no other defect, and energies are electronic unless they say otherwise. The slab is Sc24Si24, 12.5 Å thick with its lowest 16 atoms held, in a cell of 0.58 nm² by 26.1 Å. Its k-mesh is 3×3 for structures and 4×4 shifted for energies, which are extrapolated from a Gaussian smearing of 0.2 eV, and have a dipole correction. The slab's runs have no spin, and each state was tested for a magnet from one start in rev-vdW-DF2. Against rev-vdW-DF2's, lengths are +1.2% in RPBE, +0.1% in BEEF-vdW, +0.2% in r²SCAN+rVV10. The guest is counted from solid Al, and the atom that it replaces from solid Si, which needn't be in equilibrium with this compound.", "search": "One Si atom was replaced in each of 3 of its planes. At each site, PET-MAD relaxed 32 starts up to 1.5 Å off the site, and DFT the lowest one or two that stayed within 2.4 Å of it and left the other atoms on theirs. Any structure in which whole planes of the film had slid was set aside, even if lower, since these values are for the unfaulted film. The guest may be lower between the atoms, on top of the face, or where a neighbour has filled the site, none of which is sought here, and nor is any barrier.", "known_errors": ["Our check against measurements, mostly quoted ones, had only lone atoms in pure metals, with no halogen and only two on a lattice site. It added the interstitials' zero-point energies. For the deepest H's energy against the enthalpy of solution in the bulk, in 14 cases (H), rev-vdW-DF2 was off by a mean 0.11 eV (24% of their mean size), and by 21% in the changes between them, which met our mark. The first figure is 42% in RPBE, 52% in BEEF-vdW and 23% in r²SCAN+rVV10. For the face's state against the deepest, beside the enthalpy of segregation, in 15 cases (C, S, Si and H), rev-vdW-DF2 was off by a mean 0.29 eV (23% of their mean size), and by 56% in the changes between them, which missed our mark. The first figure is 25% in RPBE, 25% in BEEF-vdW and 30% in r²SCAN+rVV10. Those on a lattice site were off by 0.70 eV (50%) and 0.75 eV (79%), against measurements that we had marked beforehand as weak.", "In random samples, the differences between a case's states and tops moved by a mean 0.01 eV (1% of their mean size) and at most 0.10 eV, in 174 cases, with two more k-points each way in rev-vdW-DF2. Lone atoms' formation energies then moved by a mean 0.01 eV (1% of their mean size) and at most 0.14 eV, in 171 cases. The Bader charges' grid wasn't tested.", "Our DFT code, a second code with its own datasets, differed on the energies between states and tops by a mean 0.02 eV (1% of their mean size) and at most 0.14 eV, in 122 cases, and in r²SCAN+rVV10 by a mean 0.02 eV (1% of their mean size) and at most 0.15 eV, in 122 cases. It didn't repeat the formation energies.", "On lattice sites, a larger slab moved those differences in rev-vdW-DF2 by a mean 0.11 eV (13% of their mean size) and at most 0.53 eV, in 18 cases, and the formation energies by a mean 0.09 eV (5% of their mean size) and at most 0.59 eV, in 20 cases.", "Between the atoms, a larger slab moved those differences in rev-vdW-DF2 by a mean 0.08 eV (4% of their mean size) and at most 0.37 eV, in 9 cases, and the formation energies by a mean 0.05 eV (4% of their mean size) and at most 0.20 eV, in 9 cases.", "With three times the starts, on the same potential, 1 of 119 states and 1 of 15 tops were new or over 0.05 eV lower."], "sites": [{"site_under_the_outermost_atoms_Å": 0.4, "the_guest_lies": "in the site", "formation_energy_eV": {"rev-vdW-DF2": 0.65, "RPBE": 0.58, "BEEF-vdW": 0.64, "r²SCAN+rVV10": 0.63, "range": "0.07 eV, 11% of their mean size", "signs": "agree"}, "energy_over_that_at_5.4_Å_eV": {"rev-vdW-DF2": -0.26, "RPBE": -0.23, "BEEF-vdW": -0.23, "r²SCAN+rVV10": -0.29, "range": "0.06 eV, 24% of their mean size", "signs": "agree"}, "in_rev-vdW-DF2": {"move_off_the_site_Å": 0.14, "height_over_the_clean_face's_outermost_atoms_Å": -0.26, "nearest_neighbours_Å": {"Si": [2.54, 2.54], "Sc": [2.78, 2.78, 2.78, 2.78]}, "bader_charge_e": -0.28, "largest_move_of_a_film_atom_Å": 0.07, "it_and_its_neighbours_Å": "Al 0.00 0.00 -0.26; Si 0.00 -1.81 -2.03; Si 0.00 1.81 -2.03; Sc -2.04 1.87 0.02; Sc -2.04 -1.87 0.02; Sc 2.04 1.87 0.02; Sc 2.04 -1.87 0.02"}}, {"site_under_the_outermost_atoms_Å": 2.1, "the_guest_lies": "in the site", "formation_energy_eV": {"rev-vdW-DF2": 0.8, "RPBE": 0.72, "BEEF-vdW": 0.76, "r²SCAN+rVV10": 0.8, "range": "0.08 eV, 10% of their mean size", "signs": "agree"}, "energy_over_that_at_5.4_Å_eV": {"rev-vdW-DF2": -0.11, "RPBE": -0.1, "BEEF-vdW": -0.11, "r²SCAN+rVV10": -0.12, "range": "0.02 eV, 18% of their mean size", "signs": "agree"}, "in_rev-vdW-DF2": {"move_off_the_site_Å": 0.02, "height_over_the_clean_face's_outermost_atoms_Å": -2.06, "nearest_neighbours_Å": {"Si": [2.51, 2.51], "Sc": [2.81, 2.81, 2.81, 2.81, 2.81, 2.9, 2.9]}, "bader_charge_e": -0.34, "largest_move_of_a_film_atom_Å": 0.06, "it_and_its_neighbours_Å": "Al 0.00 0.00 -2.06; Si 0.00 1.84 -0.35; Si 0.00 -1.84 -0.35; Sc 0.00 0.00 -4.86; Sc -2.03 1.86 -2.62; Sc -2.03 -1.86 -2.62; Sc 2.03 1.86 -2.62; Sc 2.03 -1.86 -2.62; Sc 2.00 0.00 0.05; Sc -2.00 0.00 0.05"}}, {"site_under_the_outermost_atoms_Å": 5.4, "the_guest_lies": "in the site", "formation_energy_eV": {"rev-vdW-DF2": 0.91, "RPBE": 0.82, "BEEF-vdW": 0.87, "r²SCAN+rVV10": 0.92, "range": "0.10 eV, 11% of their mean size", "signs": "agree"}, "in_rev-vdW-DF2": {"move_off_the_site_Å": 0.05, "height_over_the_clean_face's_outermost_atoms_Å": -5.34, "nearest_neighbours_Å": {"Si": [2.47, 2.47], "Sc": [2.8, 2.8, 2.8, 2.8, 2.81, 2.99, 3.0]}, "bader_charge_e": -0.23, "largest_move_of_a_film_atom_Å": 0.09, "it_and_its_neighbours_Å": "Al 0.00 0.00 -5.34; Si 0.00 1.83 -7.00; Si 0.00 -1.83 -7.00; Sc 0.00 0.00 -2.54; Sc -2.02 1.86 -4.79; Sc -2.02 -1.86 -4.79; Sc 2.03 1.86 -4.79; Sc 2.03 -1.86 -4.79; Sc -2.00 0.00 -7.57; Sc 2.00 0.00 -7.57"}}], "doubts": ["Some of these results are doubtful; see the notes after them."], "notes_on_the_results": {"doubts": ["The state at 0.4 Å may be a magnet, as its test with spin gave no usable energy.", "The state at 2.1 Å may be a magnet, as its test with spin gave no usable energy.", "The state at 5.4 Å may be a magnet, as its test with spin gave no usable energy."]}, "run_times": ["rev-vdW-DF2 single points on a crystal at several volumes in VASP, 3 runs (1 to 4 atoms): 364 to 665 s each on 16 vCPUs (AMD EPYC).", "RPBE single points on a crystal at several volumes in VASP, 3 runs (1 to 4 atoms): 19 to 237 s each on 16 vCPUs (AMD EPYC).", "BEEF-vdW single points on a crystal at several volumes in VASP, 3 runs (1 to 4 atoms): 347 to 801 s each on 16 vCPUs (AMD EPYC, Intel Xeon).", "r²SCAN+rVV10 single points on a crystal at several volumes in VASP, 3 runs (1 to 4 atoms): 100 to 716 s each on 16 vCPUs (AMD EPYC, Intel Xeon).", "a search with the learned potential PET-MAD, 4 runs (48 atoms): 27 to 55 s each on 16 vCPUs (AMD EPYC, Intel Xeon).", "rev-vdW-DF2 relaxation of a slab in VASP, with the learned potential PET-MAD choosing the steps, 5 runs (48 atoms): 426 to 656 s each on 16 vCPUs (AMD EPYC, Intel Xeon).", "rev-vdW-DF2 single point on a slab in VASP, with Bader's charges by critic2, 4 runs (48 atoms): 390 to 476 s each on 16 vCPUs (AMD EPYC, Intel Xeon).", "RPBE, BEEF-vdW and r²SCAN+rVV10 single points on a slab in VASP, 4 runs (48 atoms): 854 to 1,736 s each on 16 vCPUs (AMD EPYC, Intel Xeon).", "rev-vdW-DF2 test for spin in VASP, 4 runs (48 atoms): 888 to 1,311 s each on 16 vCPUs (AMD EPYC, Intel Xeon)."]}